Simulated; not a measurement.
{"formula": "Eu3In2P4", "space_group": "Pnnm", "property": "magnetic ordering temperature, exchange couplings and magnons", "method": {"name": "r²SCAN+U (U = 5.4 eV on Eu) linear response, with a classical Monte Carlo", "program": "The DFT code and UppASD 6.0.2"}, "notes": ["These values belong to the calculated collinear order, which may well not be the real one, and another order would have others.", "The spins are turned slightly, with all the electrons free to relax, and the energy is mapped on E = −Σ J e·e over pairs of unit vectors, so a positive J favours parallel spins.", "The model leaves out anisotropy, which can hold a collinear order against a small gain.", "The Curie–Weiss temperature is much rougher than an ordering temperature, and can have the wrong sign where couplings compete.", "A coupling's neighbours are the number of such pairs that an atom of its first site has, on average.", "An element's sites are numbered as they come in the structure.", "The remaining notes are on the crystal's structure and ground state.", "r²SCAN can make the volume of a compound of divalent Eu 5% too small."], "caution": "Some of these results are doubtful; see the notes after them.", "values": {"curie_temperature_K": null, "mean_field_temperature_K": null, "curie_weiss_temperature_K": 25, "model_keeps_the_order": false, "magnon_bandwidth_meV": null, "mean_spins_with_what_they_induce_μB": {"Eu1": 6.99, "Eu2": 7.0}, "chief_couplings": [{"pair": "Eu1–Eu2", "distance_Å": 3.68, "neighbours": 2, "J_meV": 3.06}, {"pair": "Eu1–Eu2", "distance_Å": 5.64, "neighbours": 4, "J_meV": -0.24}, {"pair": "Eu2–Eu2", "distance_Å": 4.25, "neighbours": 4, "J_meV": 0.78}, {"pair": "Eu2–Eu2", "distance_Å": 4.27, "neighbours": 2, "J_meV": 0.81}, {"pair": "Eu2–Eu2", "distance_Å": 6.55, "neighbours": 2, "J_meV": -0.54}, {"pair": "Eu1–Eu1", "distance_Å": 4.27, "neighbours": 2, "J_meV": 0.74}]}, "structure": {"cell": {"a": 6.549, "b": 15.943, "c": 4.272}, "sites": [["Eu", "2a", 0, 0, 0], ["Eu", "4g", 0.2903, 0.1974, 0], ["In", "4g", 0.1425, 0.4114, 0], ["P", "4g", 0.2301, 0.8298, 0], ["P", "4g", 0.2472, 0.5692, 0]], "relaxed_in": "r²SCAN+rVV10", "starting_structure": "a measured one from the Crystallography Open Database"}, "measured": ["The measured magnetic order is antiferromagnetic, down to 2 K, by magnetic susceptibility, on a single crystal (Jiang et al., Inorganic Chemistry, 2005).", "The measured Néel temperature is 14.5 K, by heat capacity, on a single crystal (Jiang et al., Inorganic Chemistry, 2005).", "A real order can be non-collinear, or repeat over a longer distance than any of the few arrangements that are calculated."], "ground_state": {"method": "r²SCAN+rVV10", "program": "dft", "energy_above_hull_meV_per_atom": 0, "magnetic_order": "ferromagnetic"}, "notes_on_the_results": {"notes": ["Europium's couplings are weak, so they can be sensitive to the PAW data, to the U, and to the orbitals on which that acts, which here are orthogonalised pseudo-atomic ones.", "In this calculation it is an insulator, with a gap of 0.22 eV. That is judged on a k-mesh, between whose points so narrow a gap may close.", "All of one atom's couplings add up to: Eu1 +7.12, Eu2 +6.30 meV. The model fades them out between 7 and 14 Å, and each sum is of the faded ones, though the chief couplings are given whole.", "Cooled in UppASD, the model ends in a spiral with a period of about 23 Å, 0.12 meV per spin below this order. That gain is 3.7% of the cooled state's energy. In that state the Eu2–Eu2 pairs at 4.25 Å that are parallel in this order have a mean cosine of +0.62, and the Eu2–Eu2 pairs at 6.55 Å that are parallel in this order have a mean cosine of −0.22.", "In a classical Monte Carlo (UppASD) the cooled state orders at 12 K, against 26 K in mean field. Since that state isn't the collinear order that was calculated, neither of its temperatures is given as a value. Couplings from small turns may not hold so far from the calculated order, so they suggest only that turning some spins would lower it.", "The response is on a k-mesh of 72 points, with a smearing of 0.05 eV.", "The remaining notes are on the crystal's structure and ground state.", "Learned potentials relaxed some other structures of this formula and put them higher, and DFT didn't calculate them, so one may still be lower.", "r²SCAN puts europium's filled 4f states too high, which often closes a gap, and then makes its magnetic order unreliable. In that functional the crystal's electrons nearly fill whole bands, so the real one may well be a semiconductor.", "r²SCAN+rVV10 can choose the wrong magnetic order in a metal."]}, "run_times": {"this_property": ["r²SCAN+U single point (18 atoms, 32 k-points, spin-polarised, light settings): 42 s on 4 vCPUs (AMD EPYC).", "r²SCAN+U single point with exchange couplings (18 atoms, 72 k-points, spin-polarised): 7.4 min on 16 vCPUs (Intel Xeon).", "UppASD, classical Heisenberg Monte Carlo temperature scan with the model's ground state (6 spins and 464 couplings per cell, supercells of some thousands of spins): 3.2 min on 2 vCPUs (AMD EPYC).", "Together these used 2.1 vCPU-hours."]}}